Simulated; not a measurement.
{"formula": "Ba2CuAgSb2", "space_group": "P-6m2", "property": "effective masses", "method": {"name": "r²SCAN+rVV10 without spin–orbit coupling or phonons, as the bare bands' conductivity masses, averaged over each edge's carriers at 300 K", "program": "The DFT code and BoltzTraP2 26.3.1", "known_error": "In our tests against HSE06 with spin–orbit coupling, r²SCAN's mean masses were 8% off for the electrons of 12 semiconductors and 13% off for the holes of nine, which were mostly too light."}, "notes": ["A carrier's mass is the harmonic mean over directions.", "The distance to the next band is the least at one k-point, among the states within 0.1 eV of the edge.", "Spin–orbit coupling on its heavy atoms can change the masses markedly.", "Spin–orbit coupling splits a degenerate valence top, and can make the holes' density-of-states mass lighter.", "The remaining notes are on the crystal's structure and ground state.", "With spin–orbit coupling a gap in r²SCAN+rVV10 is usually too narrow, so it needn't be nearer the real one than the gap without."], "caution": "The crystal's structure or ground state is in some doubt; see the notes after the results.", "structure": {"cell": {"a": 4.724, "c": 9.33}, "sites": [["Ba", "2g", 0, 0, 0.2481], ["Cu", "1c", "1/3", "2/3", 0], ["Ag", "1f", "2/3", "1/3", 0.5], ["Sb", "1d", "1/3", "2/3", 0.5], ["Sb", "1e", "2/3", "1/3", 0]], "relaxed_in": "r²SCAN+rVV10", "starting_structure": "a calculated one from the Open Quantum Materials Database"}, "values": {"electron_mass_mₑ": 0.47, "electron_masses_by_direction_mₑ": {"in the ab plane": 0.35, "along c": 1.4}, "electron_density_of_states_mass_mₑ": 1.8, "effective_density_of_conduction_states_at_300_K_per_cm3": 6.1e+19, "conduction_bottom_at": "M", "distance_to_the_next_conduction_band_eV": 0.0, "hole_mass_mₑ": 0.17, "hole_masses_by_direction_mₑ": {"in the ab plane": 0.13, "along c": 0.67}, "hole_density_of_states_mass_mₑ": 0.33, "effective_density_of_valence_states_at_300_K_per_cm3": 4.8e+18, "valence_top_at": "Γ", "distance_to_the_next_valence_band_eV": 0.0}, "ground_state": {"method": "r²SCAN+rVV10", "program": "dft", "energy_above_hull_meV_per_atom": 18, "magnetic_order": "none"}, "notes_on_the_results": {"notes": ["Two bands meet at the valence top, to within 5 meV.", "The remaining notes are on the crystal's structure and ground state.", "In r²SCAN+rVV10, a gap as narrow as this crystal's is often half the real one, or less."]}, "run_times": {"this_property": ["r²SCAN+rVV10 single point with band energies (6 atoms, 196 k-points, bands at 36 k-points): 12 s on 4 vCPUs (AMD EPYC).", "r²SCAN+rVV10 single point with band energies, 5 runs (6 atoms, 196 k-points): from 8 s (bands at 150 k-points) to 21 s (bands at 320 k-points) on 16 vCPUs (AMD EPYC), summing to 64 s.", "BoltzTraP2, band interpolation and Boltzmann transport (6 atoms, 4 bands, 586 irreducible k-points): 70 s on 4 vCPUs (AMD EPYC).", "Together these used 23 vCPU-minutes."]}}